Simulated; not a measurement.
{"formula": "Hf2AlN", "space_group": "R-3m", "property": "relaxed structure and formation energy", "method": {"name": "r²SCAN", "program": "dft", "known_error": "On compounds other than oxides and halides in our tests, it missed measured formation enthalpies by 0.06 eV per atom and volumes by 1.6% on average. Its competing phases and elements may have used any of our builds. Put on one zero, their energies agreed within 0.13 meV per atom in nine of ten, but about one magnetic run in fifty ended in another state."}, "notes": ["A learned potential took the relaxation's first steps, and DFT finished it. No distortion of lower symmetry was looked for, except any that an order of spins or orbitals brings, so the crystal may be unstable against one.", "The values with spin–orbit coupling rest on a further run, with no atom moved. All the others leave it out.", "The hull is built from a list of measured and predicted phases of these elements, in the same method. Most of those were relaxed by a learned potential and then loosely by DFT, which in a few left the potential's cell as it was.", "In our tests the cohesive energies of 22 transition metals missed by 0.4 eV per atom on average, and a compound carries its elements' errors in proportion.", "The states at the Fermi level are averaged over about 0.1 eV.", "The formation energy is relative to hcp Hf, fcc Al and N₂ molecules."], "values": {"formation_energy_eV_per_atom": -1.101, "energy_above_hull_meV_per_atom": 104, "cohesive_energy_eV_per_atom": 6.38, "band_gap_eV": 0.0, "states_at_fermi_level_per_eV_per_atom": 0.33, "unenhanced_sommerfeld_coefficient_mJ_per_K2_per_mol_of_atoms": 0.77, "density_g_per_cm3": 10.53, "volume_Å3_per_atom": 15.7, "magnetic_order": "none", "formation_energy_with_spin_orbit_eV_per_atom": -1.103, "band_gap_with_spin_orbit_eV": 0.0, "states_at_fermi_level_with_spin_orbit_per_eV_per_atom": 0.33, "dimensions_of_bonding": 3, "is_polar": false, "nearest_neighbours_Å": {"Hf–N": 2.24, "Hf–Al": 2.95}, "neighbours": {"Hf": "3 N at 2.24 Å, 3 Al at 2.95 Å and 9 Hf (3 at 3.15 and 6 at 3.18 Å)", "Al": "6 Hf at 2.95 Å and 6 Al at 3.18 Å [cuboctahedron]", "N": "6 Hf at 2.24 Å [NHf₆ octahedron]"}, "lowest_mixture_of_other_formulas": [{"formula": "Hf3AlN", "space_group": "Cmcm", "share_of_atoms": 0.417, "formation_energy_eV_per_atom": -1.051, "structure_is_from": "the Materials Project"}, {"formula": "HfN", "space_group": "P6_3/mmc", "share_of_atoms": 0.333, "formation_energy_eV_per_atom": -1.918, "structure_is_from": "OQMD"}, {"formula": "HfAl2", "space_group": "P6_3/mmc", "share_of_atoms": 0.25, "formation_energy_eV_per_atom": -0.512, "structure_is_from": "the Materials Project"}], "energy_above_that_mixture_meV_per_atom": 104}, "structure": {"cell": {"a": 3.176, "c": 21.561}, "sites": [["Hf", "6c", 0, 0, 0.226], ["Al", "3a", 0, 0, 0], ["N", "3b", 0, 0, 0.5]], "relaxed_in": "r²SCAN", "before_relaxation": {"source": "a calculated one from the Alexandria database", "space_group": "R-3m", "cell": {"a": 3.189, "c": 21.685}, "sites": [["Hf", "6c", 0, 0, 0.2255], ["Al", "3a", 0, 0, 0], ["N", "3b", 0, 0, 0.5]]}}, "notes_on_the_results": {"notes": ["Through its 3 N, Hf shares edges with 3 Hf, and corners with 9 Hf (Hf–N–Hf 91 to 180°). That count leaves out Al.", "Another structure of this formula, one built by analogy with a form of Ti₂AlN, in space group P6_3/mmc, lies 70 meV per atom below the crystal. That structure has a formation energy of −1.171 eV per atom and 15.6 Å³ per atom, and is listed with 8 atoms in its primitive cell. On its own mesh of k-points, that structure's gap is zero in r²SCAN.", "The HfN in the mixture lies 39 meV per atom below a measured form, which is in space group Fm-3m (COD 1539063).", "No lower state came from starting with parallel spins."]}, "run_times": {"relaxation_and_ground_state": ["The learned potential PET-MAD, first guess at the structure, which DFT may not use (4 atoms): 12 s on 4 vCPUs (AMD EPYC).", "r²SCAN single point, 4 runs (4 atoms): from 6 s (196 k-points, spin-polarised) to 9 s (578 k-points, spin-polarised, light settings) on 4 vCPUs (AMD EPYC), summing to 29 s.", "r²SCAN relaxation (4 atoms, 722 k-points, 5 steps): 14 s on 4 vCPUs (AMD EPYC).", "r²SCAN relaxation (4 atoms, 4,096 k-points, 5 steps): 13 s on 16 vCPUs (AMD EPYC).", "r²SCAN single point with band energies (4 atoms, 784 k-points, bands at 324 k-points): 16 s on 4 vCPUs (AMD EPYC).", "r²SCAN single point with density of states (4 atoms, 2,700 k-points): 21 s on 4 vCPUs (AMD EPYC).", "r²SCAN+SOC single point with density of states (4 atoms, 2,700 k-points): 16 s on 16 vCPUs (AMD EPYC).", "Together these used 14 vCPU-minutes."]}}